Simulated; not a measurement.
{"fragment": "MoO2", "formula": "MoO2", "covered_by": "O*, 12 in the cell, or 10.7 a nm²", "face": "Mo(110)", "about": "Part of a network of reactions for the thermal atomic layer deposition of Mo on itself. The slab was cut from the crystal at rev-vdW-DF2's lattice (a = 3.149 Å), and is 6.7 Å thick, with its lowest 50% of atoms held. In rev-vdW-DF2's tests of this slab with Cl, CO and an adatom, a finer k-mesh than the energies' moved an energy of adsorption by up to 0.03 eV (1.5%), a wider cell (where the site was the same) by 0.02 eV (0.8%), and more held layers by 0.02 eV (0.9%), where the percentages are of those energies' mean size. ", "method": "Plane-wave PAW DFT in our DFT code. rev-vdW-DF2 made the structures and vibrations, from starts that learned potentials proposed, and r²SCAN+rVV10, optB88-vdW and RPBE are single points on those structures. optB88-vdW is close kin to rev-vdW-DF2, so their agreement shows little. RPBE has no dispersion, so it binds large fragments too weakly, to the slab and to each other. A star marks what is adsorbed. Energies are electronic, with no zero-point energy unless they say so. PET-MAD ran with D3 dispersion. The slab is Mo64, with its lowest 32 atoms held, in a cell of 1.12 nm² by 22.5 Å, with a dipole correction. Its k-mesh is 2×2 shifted for structures and 3×3 for energies, which are extrapolated from a Gaussian smearing of 0.2 eV. Each energy had a search for lower electronic states. rev-vdW-DF2's also tested for a magnet, and the other methods have spin only where it found one. In a bond or a structure the slab's atoms are marked (s) and the layer's (l), and z is from the slab's highest atom under the layer alone. Atoms count as bonded within 1.22 times the sum of their covalent radii plus 0.1 Å, and hollows of different stacking aren't told apart. Wavenumbers are with the slab held still, so by the reduced mass the stretch of a bond to one of its atoms is too low, by up to about half where that atom is much the lighter. The layer is held still too, so the stretch of a heavy atom's bond to one of its light atoms can be several times too low. The layer's copies are spectators, and whatever the equation names is added to them. Every structure has that same count, which stay whole on the slab but are arranged anew, and its energy is taken against the layer alone, as its own search arranged it, which needn't be the lowest way. What is added can squeeze the spectators into the rest of a small cell, which can cost more than on a wide face at this coverage. Only a metal atom that is added, bare or in a complex, may bond to spectators, and not if one of its ligands is their like. Any other bond to one counts as another species, and so as another step. Whether such a layer would form, or last at a process's temperature, isn't tested here.", "the_layer_alone_in_rev-vdW-DF2": {"copies_by_their_bonds": {"O to 3 Mo": 11, "O to 4 Mo": 1}}, "known_errors": ["Against 9 binding energies of H, O and small molecules on Ru, Rh and Ir, derived from measurements, the mean absolute error was 0.33 eV (29% of the mean size) in rev-vdW-DF2, 0.49 (43%) in r²SCAN+rVV10, 0.33 (29%) in optB88-vdW and 0.29 (25%) in RPBE. In rev-vdW-DF2, all of them were too strong. RPBE's error is mostly that of NH₃ and two alkanes, which it binds too weakly or not at all. In rev-vdW-DF2, 7 differences between them of over 0.2 eV (0.61 on average) were 25% off, and 100% had the right sign. So rev-vdW-DF2 missed our pass mark (0.2 eV and 25%, with differences under 50% off and 85% right in sign). Trends between faces are barely tested. No measured case had a halogen, a precursor or a large ligand, or was on Mo or a compound.", "In all 26 whole reactions that were checked against tabulated enthalpies (of metal halides, carbonyls and RuO₄), all four methods put the way from the gaseous precursor to the film too far uphill, by a mean 1.6 to 1.9 eV a molecule (47% to 57% of the mean size). Their spread doesn't show this error, and how it's shared among the steps is unknown.", "That check is of clean faces. Among spectators only two values were checked, water's binding among O on Ru and CO's barrier to burning among O on Rh (with 0.44 of a layer, against the measured 0.5), and the mean absolute error was 0.18 eV (20% of the mean size) in rev-vdW-DF2, 0.33 (37%) in r²SCAN+rVV10, 0.18 (21%) in optB88-vdW and 0.27 (30%) in RPBE. These are too few for a pass.", "A lower arrangement may exist. A fragment that is no step's reactant has seldom had such a start.", "Of 161 random states and tops on covered faces, a search twice as long from another seed found one lower by over 0.1 eV for 29 (18%), by 1.12 eV at most, and only a higher one for 25. It found one for 1 of the 2 that had none.", "In 14 random cases with no spin in the narrower cells, VASP's r²SCAN+rVV10 gave the saddles' heights over their two ends within 0.008 eV of this program's on average (1.0% of their mean size), and 0.04 eV at worst."], "search": "The learned potential PET-MAD relaxed 56 starts, and then 48 changes to the lowest. Some were set aside, as it bonded to a spectator (36 starts). Another learned potential relaxed the lowest again. DFT relaxed 4 of the proposed structures.", "reaction": "MoO2(g) → MoO2*", "its_energy_eV": {"covered": {"rev-vdW-DF2": -4.23, "r²SCAN+rVV10": -4.31, "optB88-vdW": -4.1, "RPBE": -2.9, "range": "1.41 eV, 36% of their mean size (0.21 eV without RPBE)", "signs": "agree"}, "clean": {"rev-vdW-DF2": -6.36, "r²SCAN+rVV10": -6.63, "optB88-vdW": -6.28, "RPBE": -4.81}}, "rise_from_the_clean_face_eV": {"rev-vdW-DF2": 2.13, "r²SCAN+rVV10": 2.32, "optB88-vdW": 2.18, "RPBE": 1.91, "range": "0.41 eV, 19% of their mean size (0.19 eV without RPBE)", "signs": "agree"}, "in_rev-vdW-DF2": {"bonded": "Mo to 4 Mo; O to 3 Mo", "bonded_on_the_clean_face": "Mo to 4 Mo; O to 3 Mo (×2)", "bonds_to_the_slab_Å": {"Mo1–Mo(s)": [2.56, 2.78, 2.88, 2.99], "O2–Mo(s)": [2.11, 2.11, 2.33]}, "own_bonds_Å": {"Mo1–O2": 2.03, "Mo1–O3": 1.68}, "bader_charge_e": -0.62, "bader_charges_e": {"Mo1": 1.22, "O2": -1.1, "O3": -0.73}, "work_function_eV": {"the_layer_alone": 5.94, "with_it": 6.41}, "wavenumbers_cm-1": "48 98 138 141 189 341 390 523 965", "to_the_nearest_spectators_Å": ["O2–O(l) 2.91", "Mo1–O(l) 3.31", "O2–O(l) 3.32"], "structure_Å": "Mo1 0.00 0.00 1.90; O2 -1.85 -0.51 1.23; O3 0.78 0.49 3.31; Mo(s) -0.79 -1.61 -0.22; Mo(s) -1.68 1.03 -0.19; Mo(s) 1.88 -1.41 0.05; Mo(s) 1.08 1.15 -0.11; Mo(s) -3.47 -1.54 -0.08; O(l) -4.75 -0.59 1.09; O(l) 2.49 2.01 1.08; O(l) -3.83 -3.17 1.12"}, "doubts": ["Some of these results are doubtful; see the notes after them."], "notes_on_the_results": {"doubts": ["In rev-vdW-DF2 1 of 5 starts of MoO2* on the clean face didn't stay as they were. The lowest of those became MoO* + O*, 0.16 eV above the given state, which may be short-lived."]}, "run_times": ["a search for a fragment's layers with the learned potential PET-MAD (89 atoms): 1,288 s on 16 vCPUs (AMD EPYC).", "anneals by molecular dynamics, and relaxations with a learned potential, and not DFT (76 atoms): 125 s on one shared H100.", "relaxations with a learned potential, and not DFT, 2 runs (76 to 79 atoms): 1 to 2 s each on one shared H100.", "rev-vdW-DF2 relaxation of a slab in our DFT code, 9 runs (76 to 79 atoms): 40 to 233 s each on 16 vCPUs (AMD EPYC, Intel Xeon).", "rev-vdW-DF2 single point on a slab in our DFT code, with a search for lower electronic states, 4 runs (76 to 79 atoms): 17 to 499 s each on 16 vCPUs (AMD EPYC).", "a search for a fragment's poses with the learned potential PET-MAD (67 atoms): 104 s on 16 vCPUs (AMD EPYC).", "a search for a fragment's poses among spectators with the learned potential PET-MAD (79 atoms): 196 s on 16 vCPUs (Intel Xeon).", "r²SCAN+rVV10 single point on a slab in our DFT code, with a search for lower electronic states, 2 runs (76 to 79 atoms): 117 to 153 s each on 16 vCPUs (AMD EPYC).", "optB88-vdW single point on a slab in our DFT code, with a search for lower electronic states, 2 runs (76 to 79 atoms): 35 to 63 s each on 16 vCPUs (AMD EPYC).", "RPBE single point on a slab in our DFT code, with a search for lower electronic states, 2 runs (76 to 79 atoms): 31 to 133 s each on 16 vCPUs (AMD EPYC, Intel Xeon).", "rev-vdW-DF2 force constants of an adsorbate by finite differences in our DFT code (79 atoms): 282 s on 16 vCPUs (AMD EPYC)."]}